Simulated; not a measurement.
{"formula": "RbHPO3F", "space_group": "P2_1/c", "property": "refractive index and optical absorption", "method": {"name": "r²SCAN by independent particles, moved to HSE06's gap, without excitons, local fields, phonons or spin–orbit coupling", "program": "dft", "known_error": "In our tests on 54 crystals with direct gaps over 1.2 eV, it missed the refractive index measured below the gap by 3% on average, while Abbe numbers were about a quarter too high, and absorption near the edge was often only half the measured."}, "notes": ["The onsets share the error of HSE06's gap. In our tests on 19 crystals other than halides to which it gave over 6 eV, HSE06 missed the measured gap, mostly an edge of absorption, by 0.65 eV on average, and was usually too narrow.", "The remaining notes are on the crystal's structure and ground state.", "The gap in r²SCAN is typically 20 to 30% too narrow, by our tests."], "caution": "The crystal's structure or ground state is in some doubt; see the notes after the results.", "values": {"refractive_index_at_long_wavelengths": 1.47, "electronic_permittivity": 2.16, "refractive_index_at_589_nm": 1.48, "refractive_index_at_589_nm_by_polarisation": {"at 15° from c": 1.46, "along b": 1.48, "at 51° from a": 1.49}, "birefringence_at_long_wavelengths": 0.026, "birefringence_at_589_nm": 0.026, "abbe_number": 89, "onset_of_direct_absorption_at_1_per_μm_eV": 7.95, "onset_above_band_gap_eV": 0.8, "onset_of_direct_absorption_at_10_per_μm_eV": 9.25, "direct_absorption_at_589_nm_per_μm": 0, "efficiency_of_an_ideal_solar_cell_0.5_μm_thick_by_direct_absorption_percent": 0.0}, "structure": {"cell": {"a": 7.426, "b": 15.616, "c": 9.082, "beta": 126.22}, "sites": [["Rb", "4e", 0.0197, 0.0494, 0.2752], ["Rb", "4e", 0.316, 0.2038, 0.7534], ["H", "4e", 0.2111, 0.5947, 0.6072], ["H", "4e", 0.3464, 0.6191, 0.028], ["P", "4e", 0.1346, 0.7008, 0.7211], ["P", "4e", 0.4937, 0.0339, 0.2324], ["O", "4e", 0.0397, 0.2317, 0.3672], ["O", "4e", 0.1274, 0.6358, 0.8395], ["O", "4e", 0.1653, 0.6581, 0.5809], ["O", "4e", 0.2622, 0.5023, 0.6208], ["O", "4e", 0.3098, 0.0238, 0.6639], ["O", "4e", 0.5016, 0.1094, 0.3505], ["F", "4e", 0.3702, 0.7527, 0.3531], ["F", "4e", 0.4867, 0.5837, 0.4105]], "relaxed_in": "r²SCAN", "starting_structure": "a measured one from the Crystallography Open Database"}, "ground_state": {"method": "r²SCAN", "program": "dft", "energy_above_hull_meV_per_atom": 0, "magnetic_order": "none"}, "notes_on_the_results": {"notes": ["Every transition is moved up by 1.13 eV, which makes the least direct gap 7.15 eV, as in HSE06. That is also its band gap.", "The transition across r²SCAN's least direct gap, at Γ, is forbidden or nearly so: its Kane energy 2|p|²/m is under 0.01 eV. The first transition at that point whose mean Kane energy is 1 eV or more lies 1.43 eV higher.", "Direct absorption that is under 1 per μm, but can still matter in a thick piece, begins at the least direct gap of 7.15 eV.", "Some polarisation reaches 1 per μm at 7.83 eV, and at 8.02 eV all of them do, a spread of 0.19 eV. The first polarisation lies along b and the last at 15° from a, 90° apart.", "Up to 14 eV, the mean ε₂, smoothed by 0.1 eV, has a peak of 2.1 at 12.1 eV.", "The remaining notes are on the crystal's structure and ground state.", "Learned potentials relaxed some other structures of this formula and put them higher, and DFT didn't calculate them, so one may still be lower."]}, "run_times": {"this_property": ["HSE06 single point with band energies (56 atoms, 6 k-points, bands at 6 k-points): 30 s on 32 vCPUs (AMD EPYC).", "r²SCAN single point with independent-particle optics (56 atoms, 18 k-points, 349 bands, k·p interpolation between the k-points): 58 s on 16 vCPUs (AMD EPYC).", "r²SCAN single point with independent-particle optics (56 atoms, 18 k-points, 1 k-point for the optics, 119 empty bands): 34 s on 16 vCPUs (AMD EPYC).", "Together these used 41 vCPU-minutes."]}}